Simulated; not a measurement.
{"formula": "C16H26O2S2", "space_group": "P-1", "property": "relaxed structure and formation energy", "method": {"name": "r²SCAN+rVV10", "program": "dft", "known_error": "On molecular and organic crystals with hydrogen in our tests, none with a Hubbard U, it put 14 formation energies 0.1 eV per atom below their measured enthalpies, and made volumes 5% too small, on average. Its competing phases and elements may have used any of our builds. Put on one zero, their energies agreed within 0.13 meV per atom in nine of ten, but about one magnetic run in fifty ended in another state."}, "notes": ["The hull is built from a list of measured and predicted phases of these elements, in the same method. Most of those were relaxed by a learned potential and then loosely by DFT, which in a few left the potential's cell as it was.", "The formation energy leaves out zero-point energy, which matters with so much hydrogen.", "The cohesive energy is relative to free atoms, and not to free molecules.", "An organic compound can lie far above the hull and still keep, since its bonds change only over high barriers.", "The groups are judged by their atoms' distances, and leave out bonds to metals.", "A label such as C1 counts that element's sites, in the structure's order.", "The formation energy is relative to graphite, H₂ molecules, O₂ molecules and orthorhombic S₈.", "Our list of phases has no other structure of this formula, so none was compared.", "In a crystal of molecules, the gap in r²SCAN+rVV10 was typically 35 to 45% narrower than by G₀W₀ in our tests."], "structure": {"cell": {"a": 5.767, "b": 6.419, "c": 10.821, "alpha": 82.47, "beta": 90.68, "gamma": 85.21}, "sites": [["C", "2i", 0.0271, 0.2799, 0.1501], ["C", "2i", 0.0173, 0.2991, 0.5701], ["C", "2i", 0.0337, 0.0851, 0.6443], ["C", "2i", 0.18, 0.5613, 0.4226], ["C", "2i", 0.197, 0.3626, 0.4922], ["C", "2i", 0.2189, 0.788, 0.843], ["C", "2i", 0.3299, 0.7666, 0.9732], ["C", "2i", 0.3668, 0.667, 0.7566], ["H", "2i", 0.0205, 0.4406, 0.1013], ["H", "2i", 0.1381, 0.9579, 0.3258], ["H", "2i", 0.1026, 0.2832, 0.2424], ["H", "2i", 0.1416, 0.1786, 0.0991], ["H", "2i", 0.1182, 0.9652, 0.5931], ["H", "2i", 0.2256, 0.8555, 0.0354], ["H", "2i", 0.2771, 0.6606, 0.6679], ["H", "2i", 0.3209, 0.611, 0.363], ["H", "2i", 0.3513, 0.2553, 0.4869], ["H", "2i", 0.3423, 0.6011, 1.0137], ["H", "2i", 0.4064, 0.504, 0.7999], ["H", "2i", 0.5047, 0.8198, 0.9711], ["H", "2i", 0.5301, 0.7381, 0.7383], ["O", "2i", 0.4519, 0.1202, 0.748], ["S", "2i", 0.2098, 0.0774, 0.7874]], "relaxed_in": "r²SCAN+rVV10", "before_relaxation": {"source": "a measured one from the Crystallography Open Database", "space_group": "P-1", "cell": {"a": 5.927, "b": 6.623, "c": 11.219, "alpha": 80.05, "beta": 89.2, "gamma": 84.97}, "sites": [["C", "2i", 0.0302, 0.2594, 0.1472], ["C", "2i", 0.0301, 0.3, 0.5652], ["C", "2i", 0.059, 0.0831, 0.6351], ["C", "2i", 0.1679, 0.5771, 0.4238], ["C", "2i", 0.1974, 0.3797, 0.4886], ["C", "2i", 0.2132, 0.7952, 0.8365], ["C", "2i", 0.3295, 0.7744, 0.9601], ["C", "2i", 0.3472, 0.6679, 0.7565], ["H", "2i", 0.0338, 0.3907, 0.0954], ["H", "2i", 0.0888, 0.9666, 0.3461], ["H", "2i", 0.0937, 0.2659, 0.2246], ["H", "2i", 0.1171, 0.1563, 0.1113], ["H", "2i", 0.1396, 0.9939, 0.5857], ["H", "2i", 0.2438, 0.8589, 0.0091], ["H", "2i", 0.2629, 0.6686, 0.6839], ["H", "2i", 0.2819, 0.6281, 0.3724], ["H", "2i", 0.3315, 0.2992, 0.4807], ["H", "2i", 0.3376, 0.6334, 0.9997], ["H", "2i", 0.375, 0.529, 0.7986], ["H", "2i", 0.4797, 0.818, 0.9487], ["H", "2i", 0.4889, 0.7249, 0.7359], ["O", "2i", 0.4494, 0.1129, 0.7419], ["S", "2i", 0.2145, 0.0729, 0.7742]]}}, "values": {"formation_energy_eV_per_atom": -0.176, "energy_above_hull_meV_per_atom": 118, "cohesive_energy_eV_per_atom": 4.44, "band_gap_eV": 3.75, "gap_is_direct": false, "least_direct_gap_eV": 3.77, "density_g_per_cm3": 1.32, "volume_Å3_per_atom": 8.6, "magnetic_order": "none", "covalent_groups_of_non_metals_per_formula_unit": {"C16H26O2S2": 1}, "dimensions_of_bonding": 0, "is_polar": false, "nearest_neighbours_Å": {"C–H": 1.09, "C–C": 1.39, "O–S": 1.5}, "neighbours": {"C1, C7 and C8": "3 H at 1.09 Å and 1 C at 1.52 to 1.53 Å", "C2": "3 C (2 at 1.40 and 1 at 1.49 Å)", "C3": "2 H at 1.09 Å (111° apart), 1 C at 1.49 Å and 1 S at 1.84 Å (C–C–S 111°)", "C4 and C5": "1 H at 1.09 Å and 2 C at 1.39 to 1.40 Å (C–C–C 120 to 121°)", "C6": "3 C (2 at 1.52 and 1 at 1.53 Å) and 1 S at 1.87 Å", "H1, H2, H3, H4, H5, H6, H7, H8, H9, H10, H11, H12 and H13": "1 C at 1.09 Å", "O": "1 S at 1.50 Å", "S": "1 O at 1.50 Å and 2 C at 1.84 and 1.87 Å"}, "lowest_mixture_of_other_formulas": [{"formula": "CH4", "space_group": "I-43m", "share_of_atoms": 0.598, "formation_energy_eV_per_atom": -0.258, "structure_is_from": "the Materials Project"}, {"formula": "C", "share_of_atoms": 0.228}, {"formula": "H2O", "space_group": "R-3", "share_of_atoms": 0.13, "formation_energy_eV_per_atom": -1.067, "structure_is_from": "the Materials Project"}, {"formula": "S", "share_of_atoms": 0.043}], "energy_above_that_mixture_meV_per_atom": 118}, "measured": ["Measured at an unlisted temperature: a = 5.927 Å, b = 6.623 Å, c = 11.219 Å, α = 80.05°, β = 89.20° and γ = 84.97° (Xu et al., CrystEngComm, 2014; COD 7214434). The relaxed volume is 8.4% smaller. In the measured cell, the relaxed fractional coordinates put every atom but H within 0.19 Å of its measured place, and every H within 0.38 Å. A measured place of H is often rough, above all where it was found with X-rays, which hardly see H and put it too near the atom that it is bonded to. One S atom's nearest O in the measured crystal lies at 1.47 Å, and in the relaxed one those two lie 1.50 Å apart. Either the calculation or the measurement may be at fault, since published coordinates are often much less sure than the cell.", "Measured: volume 9.39 Å³/atom (293 K, diffraction)."], "notes_on_the_results": {"notes": ["DFT reaches this structure both by itself and after a learned potential has taken the relaxation's first steps. No distortion of lower symmetry was looked for, except any that an order of spins or orbitals brings, so the crystal may be unstable against one.", "Its volume ends 8% smaller than in the measured structure from which it began. The calculation leaves out thermal and zero-point expansion.", "The strongest bonds, judged by their lengths, form separate C₁₆H₂₆O₂S₂ groups, and the shortest contact between those is H–H at 2.12 Å. Between atoms other than H it is C–O at 3.44 Å.", "No moments survive from a start with parallel spins.", "The band gap is indirect, from the zone-boundary point k = (0.5, 0, −0.5) to the zone-boundary point k = (0.5, 0, 0). At their nearest, the two edges' k-points lie 0.29 Å⁻¹ apart. The least direct gap lies at the zone-boundary point k = (0.5, 0, −0.5). Here k is in the reciprocal axes of the conventional cell."]}, "run_times": {"relaxation_and_ground_state": ["The learned potential PET-MAD, first guess at the structure, which DFT may not use (46 atoms): 40 s on 4 vCPUs (AMD EPYC).", "r²SCAN+rVV10 single point, 2 runs (46 atoms, 24 k-points, spin-polarised): 8 to 9 s each on 16 vCPUs (AMD EPYC).", "r²SCAN+rVV10 relaxation, 4 runs (46 atoms): from 15 s (108 k-points, 2 steps) to 22 s (24 k-points, 14 steps) on 16 vCPUs (AMD EPYC), summing to 76 s.", "r²SCAN+rVV10 single point with band energies, 3 runs (46 atoms, 24 k-points): from 9 s (bands at 15 k-points) to 22 s (bands at 131 k-points) on 16 vCPUs (AMD EPYC), summing to 42 s.", "Together these used 39 vCPU-minutes."]}}